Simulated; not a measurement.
{"material": "Al(111) on GaN(11−20) (wurtzite structure)", "family": "metal films on ceramics with which they would react", "design": {"metal": "Al(111)", "substrate": "GaN(11-20)"}, "interface": "Al(111) on GaN(11−20) (wurtzite structure)", "metal_structure": "fcc", "model": "A clean film on a clean face, at 0 K. It is strained to a common cell with at least six of its atoms to a layer, and never to a smaller one or a multiple of that, even where the two lattices match, so it usually meets the face at many different sites. The work of adhesion is the work to part them, or twice the metal's surface energy if that is less. The contact angle follows from it by the Young–Dupré equation.", "method": "r²SCAN+rVV10 with PAW at 450 eV, in the DFT code. The learned potential PET-MAD searched for the face's reconstruction and the film's placing, and DFT relaxed the lowest that it found, with the ceramic's lower half held and the film's outer layers rigid. There is no dipole correction. Each material's crystal and surface energy, and an insulator's band edges, were calculated once beforehand, and aren't among this design's timed runs.", "check_against_measurements": {"summary": "This method failed its check. On 45 pairs that would react, changes in the work of adhesion were 1.3 J/m² from those of liquid drops, mostly read at second hand, where 0.45 was allowed and predicting none gives 0.94. Under half of the large changes had the right sign. The drops' works were divided by 0.78, for temperature. A real drop lies on the products of its reaction, while this film lies on the unreacted crystal. The angle was not scored, and the height and any barrier are unchecked.", "properties": {}}, "warnings": ["A barrier below about 1 eV may be no barrier at all, since r²SCAN's Fermi level stops near its own conduction edge, which lies up to 0.8 eV below HSE06's."], "caution": "Some of these results are doubtful; see the notes after them.", "work_of_adhesion_J_per_m2": 1.9, "work_to_part_J_per_m2": 1.9, "work_to_part_before_sides_relax_J_per_m2": 3.35, "work_to_part_by_PET_MAD_J_per_m2": 1.65, "given_back_as_sides_relax_J_per_m2": {"film": 0.79, "ceramic": 0.66}, "contact_angle_degrees": 32, "metal_surface_energy_J_per_m2": 1.03, "ceramic_surface_energy_mean_of_both_faces_J_per_m2": 2.18, "first_layer_above_highest_ceramic_atom_angstrom": 2.15, "first_layer_to_nearest_ceramic_atom": {"Al–Ga": {"least_angstrom": 2.56, "mean_angstrom": 2.8, "film_atoms": 13, "film_atoms_near_the_least": 11, "near_means_within_angstrom": 0.35}, "Al–N": {"least_angstrom": 1.87, "mean_angstrom": 2.76, "film_atoms": 13, "film_atoms_near_the_least": 6, "near_means_within_angstrom": 0.35}}, "in_the_top_angstrom_of_a_cell_of_the_bare_face": "2 N and 2 Ga", "area_angstrom2": 85.4, "film_principal_strains": [0.0154, -0.0615], "angle_as_laid_between_film_shortest_in_plane_bond_and_face_shortest_repeat_degrees": 8.6, "k_mesh": [4, 2, 1], "electron_barrier_with_HSE06_edges_eV": 0.98, "ceramic_HSE06_gap_on_its_mesh_eV": 3.25, "barrier_range_over_the_middle_atoms_eV": 0.15, "barrier_definition": "The bulk's HSE06 conduction edge, lined up on the electrostatic potential at the slab's middle atoms, less the slab's r²SCAN+rVV10 Fermi level. The range is the span of those atoms' line-ups. That span is between single sites of a thin, relaxed slab, and isn't the mean's error. In 173 test designs the innermost atoms alone moved the mean by at most about 0.25 eV.", "bulk_HSE06_and_r2SCAN_edges_seconds_on_16_CPUs": 12, "structure_relaxed_by_PET_MAD": {"cell_angstrom": [[-5.501, 5.173, 0.0], [-5.501, -10.345, 0.0], [0.0, 0.0, 28.572]], "elements": ["Ga", "Ga", "Ga", "Ga", "Ga", "Ga", "N", "N", "N", "N", "N", "N", "Ga", "Ga", "Ga", "N", "N", "N", "Ga", "Ga", "Ga", "N", "N", "N", "Ga", "Ga", "Ga", "Ga", "Ga", "Ga", "N", "N", "N", "N", "N", "N", "Ga", "Ga", "Ga", "Ga", "Ga", "Ga", "N", "N", "N", "N", "N", "N", "Ga", "Ga", "Ga", "Ga", "Ga", "Ga", "N", "N", "N", "N", "N", "N", "Ga", "Ga", "Ga", "N", "N", "N", "Ga", "Ga", "Ga", "N", "N", "N", "Al", "Al", "Al", "Al", "Al", "Al", "Al", "Al", "Al", "Al", "Al", "Al", "Al", "Al", "Al", "Al", "Al", "Al", "Al", "Al", "Al", "Al", "Al", "Al", "Al", "Al", "Al", "Al", "Al", "Al", "Al", "Al", "Al", "Al", "Al", "Al", "Al", "Al", "Al", "Al", "Al", "Al", "Al", "Al", "Al", "Al", "Al", "Al", "Al", "Al", "Al", "Al"], "positions_angstrom": [[-3.49, -5.296, 5.707], [-8.991, -5.296, 5.707], [-3.49, -0.123, 5.707], [-7.513, -2.71, 5.707], [-7.513, -7.882, 5.707], [-2.012, -2.71, 5.707], [-9.181, -1.934, 5.5], [-3.68, 3.239, 5.5], [-3.68, -1.934, 5.5], [-7.324, -4.52, 5.5], [-1.822, 0.653, 5.5], [-7.324, 0.653, 5.5], [-4.595, -7.758, 7.051], [-4.595, 2.587, 7.051], [-4.595, -2.586, 7.051], [-10.091, -4.531, 7.08], [-4.59, 0.642, 7.08], [-4.59, -4.531, 7.08], [-6.408, 0.001, 7.051], [-6.408, -5.172, 7.051], [-0.906, 0.001, 7.051], [-6.413, -1.944, 7.08], [-6.413, -7.117, 7.08], [-6.413, 3.228, 7.08], [-3.668, -5.181, 8.689], [-9.169, -5.181, 8.689], [-3.668, -0.008, 8.689], [-7.335, -2.595, 8.689], [-7.335, -7.767, 8.689], [-1.834, -2.595, 8.689], [-9.169, -1.957, 8.689], [-3.668, 3.215, 8.689], [-3.668, -1.957, 8.689], [-7.335, -4.544, 8.689], [-1.834, 0.629, 8.689], [-7.335, 0.629, 8.689], [-6.415, -0.018, 10.258], [-6.432, -5.184, 10.284], [-0.917, 0.002, 10.273], [-4.585, -7.772, 10.271], [-4.579, 2.59, 10.264], [-4.589, -2.599, 10.252], [-6.419, -1.966, 10.28], [-6.422, -7.135, 10.298], [-6.413, 3.222, 10.281], [-10.081, -4.547, 10.299], [-4.592, 0.639, 10.275], [-4.592, -4.548, 10.28], [-3.665, -5.197, 11.845], [-9.186, -5.16, 11.923], [-3.687, 0.017, 11.862], [-7.329, -2.619, 11.862], [-7.328, -7.748, 11.899], [-1.829, -2.623, 11.837], [-9.154, -1.963, 11.888], [-3.662, 3.239, 11.876], [-3.633, -1.929, 11.831], [-7.339, -4.556, 11.922], [-1.868, 0.644, 11.882], [-7.341, 0.609, 11.868], [-4.554, -7.736, 13.476], [-4.589, 2.638, 13.429], [-4.507, -2.553, 13.384], [-10.204, -4.519, 13.451], [-4.62, 0.669, 13.428], [-4.545, -4.514, 13.422], [-6.435, -0.032, 13.448], [-6.41, -5.146, 13.537], [-1.016, -0.059, 13.441], [-6.357, -1.977, 13.396], [-6.406, -7.102, 13.491], [-6.468, 3.161, 13.452], [-10.285, -4.523, 15.363], [-13.307, 0.325, 16.022], [-10.971, -0.566, 16.514], [-12.81, -5.17, 16.108], [-9.431, -6.996, 15.867], [-12.453, -2.49, 15.223], [-12.537, -7.808, 15.16], [-15.215, -4.516, 15.265], [-14.64, -9.744, 15.075], [-12.266, -10.497, 16.166], [-15.006, -7.09, 16.028], [-14.481, -12.526, 16.027], [-17.572, -7.816, 15.149], [-11.799, -2.584, 18.263], [-9.269, -3.799, 18.311], [-12.31, 0.241, 18.55], [-13.953, -4.142, 18.392], [-11.353, -5.392, 18.377], [-14.409, -1.469, 18.456], [-13.439, -6.998, 18.337], [-11.008, -8.282, 17.528], [-15.595, -8.657, 18.188], [-13.038, -9.684, 18.528], [-16.003, -5.765, 18.393], [-15.079, -11.402, 18.583], [-12.599, -12.534, 18.296], [-12.736, -1.288, 20.768], [-10.197, -2.482, 20.768], [-7.658, -3.676, 20.768], [-14.852, -2.88, 20.768], [-12.313, -4.074, 20.768], [-9.774, -5.267, 20.768], [-14.429, -5.665, 20.768], [-11.89, -6.859, 20.768], [-16.545, -7.257, 20.768], [-14.006, -8.45, 20.768], [-11.466, -9.644, 20.768], [-16.121, -10.042, 20.768], [-13.582, -11.236, 20.768], [-10.761, -3.941, 23.072], [-13.723, 0.038, 23.072], [-11.184, -1.156, 23.072], [-12.877, -5.532, 23.072], [-10.338, -6.726, 23.072], [-13.3, -2.747, 23.072], [-12.454, -8.318, 23.072], [-15.416, -4.339, 23.072], [-14.57, -9.909, 23.072], [-12.031, -11.103, 23.072], [-14.993, -7.124, 23.072], [-14.146, -12.695, 23.072], [-17.109, -8.716, 23.072]]}, "structure_relaxed_by_DFT": {"cell_angstrom": [[-5.501, 5.173, 0.0], [-5.501, -10.345, 0.0], [0.0, 0.0, 28.572]], "elements": ["Ga", "Ga", "Ga", "Ga", "Ga", "Ga", "N", "N", "N", "N", "N", "N", "Ga", "Ga", "Ga", "N", "N", "N", "Ga", "Ga", "Ga", "N", "N", "N", "Ga", "Ga", "Ga", "Ga", "Ga", "Ga", "N", "N", "N", "N", "N", "N", "Ga", "Ga", "Ga", "Ga", "Ga", "Ga", "N", "N", "N", "N", "N", "N", "Ga", "Ga", "Ga", "Ga", "Ga", "Ga", "N", "N", "N", "N", "N", "N", "Ga", "Ga", "Ga", "N", "N", "N", "Ga", "Ga", "Ga", "N", "N", "N", "Al", "Al", "Al", "Al", "Al", "Al", "Al", "Al", "Al", "Al", "Al", "Al", "Al", "Al", "Al", "Al", "Al", "Al", "Al", "Al", "Al", "Al", "Al", "Al", "Al", "Al", "Al", "Al", "Al", "Al", "Al", "Al", "Al", "Al", "Al", "Al", "Al", "Al", "Al", "Al", "Al", "Al", "Al", "Al", "Al", "Al", "Al", "Al", "Al", "Al", "Al", "Al"], "positions_angstrom": [[-3.49, -5.296, 5.707], [-8.991, -5.296, 5.707], [-3.49, -0.123, 5.707], [-7.513, -2.71, 5.707], [-7.513, -7.882, 5.707], [-2.012, -2.71, 5.707], [-9.181, -1.934, 5.5], [-3.68, 3.239, 5.5], [-3.68, -1.934, 5.5], [-7.324, -4.52, 5.5], [-1.822, 0.653, 5.5], [-7.324, 0.653, 5.5], [-4.595, -7.758, 7.051], [-4.595, 2.587, 7.051], [-4.595, -2.586, 7.051], [-10.091, -4.531, 7.08], [-4.59, 0.642, 7.08], [-4.59, -4.531, 7.08], [-6.408, 0.001, 7.051], [-6.408, -5.172, 7.051], [-0.906, 0.001, 7.051], [-6.413, -1.944, 7.08], [-6.413, -7.117, 7.08], [-6.413, 3.228, 7.08], [-3.668, -5.181, 8.689], [-9.169, -5.181, 8.689], [-3.668, -0.008, 8.689], [-7.335, -2.595, 8.689], [-7.335, -7.767, 8.689], [-1.834, -2.595, 8.689], [-9.169, -1.957, 8.689], [-3.668, 3.215, 8.689], [-3.668, -1.957, 8.689], [-7.335, -4.544, 8.689], [-1.834, 0.629, 8.689], [-7.335, 0.629, 8.689], [-6.401, -0.008, 10.252], [-6.434, -5.196, 10.279], [-0.92, 0.003, 10.29], [-4.594, -7.785, 10.265], [-4.574, 2.595, 10.285], [-4.578, -2.593, 10.265], [-6.401, -1.954, 10.248], [-6.425, -7.141, 10.288], [-6.411, 3.225, 10.279], [-10.081, -4.555, 10.293], [-4.583, 0.646, 10.258], [-4.608, -4.537, 10.238], [-3.658, -5.192, 11.775], [-9.18, -5.179, 11.929], [-3.685, 0.019, 11.857], [-7.322, -2.622, 11.813], [-7.32, -7.739, 11.929], [-1.82, -2.597, 11.867], [-9.132, -1.957, 11.818], [-3.665, 3.225, 11.893], [-3.636, -1.923, 11.833], [-7.335, -4.556, 11.887], [-1.862, 0.654, 11.884], [-7.342, 0.631, 11.815], [-4.47, -7.721, 13.448], [-4.568, 2.63, 13.508], [-4.514, -2.528, 13.428], [-10.167, -4.51, 13.45], [-4.668, 0.642, 13.392], [-4.507, -4.502, 13.343], [-6.488, -0.034, 13.431], [-6.374, -5.107, 13.507], [-1.03, -0.003, 13.495], [-6.387, -1.989, 13.354], [-6.319, -7.062, 13.444], [-6.457, 3.195, 13.489], [-10.15, -4.625, 15.345], [-13.211, 0.208, 16.05], [-10.684, 0.293, 16.478], [-12.741, -4.695, 16.051], [-9.062, -7.299, 15.822], [-11.959, -2.17, 15.313], [-12.611, -7.574, 15.22], [-15.187, -4.8, 15.172], [-14.306, -9.838, 14.77], [-12.112, -10.452, 16.218], [-15.216, -7.396, 16.048], [-14.74, -12.365, 16.011], [-17.834, -7.795, 15.056], [-11.756, -2.543, 18.323], [-9.232, -3.739, 18.297], [-12.247, 0.275, 18.547], [-13.93, -4.075, 18.438], [-11.31, -5.335, 18.355], [-14.364, -1.394, 18.443], [-13.381, -6.893, 18.09], [-10.959, -8.19, 17.479], [-15.546, -8.462, 18.54], [-13.012, -9.604, 18.53], [-15.947, -5.702, 18.43], [-15.081, -11.314, 18.544], [-12.572, -12.498, 18.125], [-12.7, -1.2, 20.785], [-10.161, -2.394, 20.785], [-7.622, -3.588, 20.785], [-14.816, -2.792, 20.785], [-12.277, -3.986, 20.785], [-9.737, -5.179, 20.785], [-14.392, -5.577, 20.785], [-11.853, -6.771, 20.785], [-16.508, -7.169, 20.785], [-13.969, -8.362, 20.785], [-11.43, -9.556, 20.785], [-16.085, -9.954, 20.785], [-13.546, -11.148, 20.785], [-10.725, -3.853, 23.089], [-13.687, 0.126, 23.089], [-11.148, -1.068, 23.089], [-12.841, -5.444, 23.089], [-10.302, -6.638, 23.089], [-13.264, -2.659, 23.089], [-12.418, -8.23, 23.089], [-15.38, -4.251, 23.089], [-14.534, -9.821, 23.089], [-11.994, -11.015, 23.089], [-14.957, -7.036, 23.089], [-14.11, -12.607, 23.089], [-17.073, -8.628, 23.089]]}, "notes_on_the_results": {"warnings": ["The first layer's atoms have moved sideways against one another by 0.9 Å in rms, so that layer has turned or rearranged under the rest of the film, and the results are for that structure. In PET-MAD this placing takes 1.65 J/m² to part, against a median of 1.65 for all 16.", "The first layer has been pulled out of shape. For 1 of its 13 Al, the nearest atom of the film's other layers is 3.98 Å away, against 2.78 Å as it was laid. Parting the film just behind that layer wasn't calculated.", "By PET-MAD's energies of known phases, these two would react, by 0.65 eV an atom. This is their contact before any new phase has grown."]}, "run_times": ["search of a film's placings with PET-MAD (124 atoms): 155 s on 16 vCPUs (AMD EPYC).", "r²SCAN+rVV10 relaxation of a slab, 6 runs (52 to 124 atoms): 28 to 632 s each on 16 vCPUs (AMD EPYC, Intel Xeon).", "r²SCAN+rVV10 levels of a slab (124 atoms): 39 s on 16 vCPUs (AMD EPYC)."]}